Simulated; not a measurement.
{"formula": "Nb2Ga3", "space_group": "Fdd2", "property": "orbital make-up of the electronic states", "method": {"name": "r²SCAN, with Löwdin's projections of the states", "program": "our DFT code", "known_error": "In our tests on 61 crystals, our DFT code and VASP agreed within 0.05 eV on a centre and 1 point on a share nine times in ten, but another choice of orbitals often changes a share by 10 to 60% of itself, and typically moves a centre by 0.1 eV, or by 0.3 for an early metal's d and 0.7 for a metal's p."}, "notes": ["Our DFT code projects the states on free atoms' orbitals, made orthogonal by Löwdin's method, and our own script averages over energy, so counts and shares are approximate.", "A shell's centre is the mean energy of the middle 80% of its filled states, over all its element's atoms, and its marks are the means around their 10% and 90% points. Its count includes its share of the bonds, so a formally empty shell has one too.", "Energies are from the Fermi level, and states are counted down to −17 eV. A shell may have gaps between its marks, so its centre is a mean and needn't be a level. Weight in a distant band can pull a mark far out, and the centre too.", "Densities of states are of both spins, and are converged to about 5%, except beside narrow peaks and in dips. Those at the Fermi level are averaged over about 0.1 eV, so beside a steep edge they take in its tail.", "The rest of the states lies in shells that aren't named, such as most elements' outer s, or in no orbital, as between the atoms. Most metals' empty p shells aren't projected on, so their neighbours' counts and shares take in part of that weight."], "values": {"filled_shells": {"Nb 4d": {"electrons_per_atom": 4.4, "centre_eV": -2.54, "lower_mark_eV": -6.1, "upper_mark_eV": -0.7}, "Ga 4s": {"electrons_per_atom": 0.9, "centre_eV": -7.54, "lower_mark_eV": -10.7, "upper_mark_eV": -3.7}, "Ga 4p": {"electrons_per_atom": 2.1, "centre_eV": -4.13, "lower_mark_eV": -8.9, "upper_mark_eV": -1.6}}, "states_at_the_fermi_level_per_eV_per_atom": 0.46, "mean_states_per_eV_per_atom_in_ranges_from_the_fermi_level": {"−1.5 to 0 eV": 0.35, "−0.3 to 0 eV": 0.43, "0 to 0.3 eV": 0.54, "0 to 1.5 eV": 0.69}, "shares_at_the_fermi_level_percent": {"Nb 4d": 80, "Ga 4p": 16, "Ga 4s": 2, "the rest": 3}, "states_at_the_fermi_level_per_eV_per_atom_of_its_element": {"Nb 4d": 0.91, "Ga 4s": 0.014, "Ga 4p": 0.12}}, "structure": {"cell": {"a": 9.064, "b": 13.188, "c": 5.337}, "sites": [["Nb", "16b", 0.0648, 0.1964, 0], ["Ga", "8a", 0, 0, 0.1196], ["Ga", "16b", 0.0662, 0.1144, 0.5166]], "relaxed_in": "r²SCAN", "starting_structure": "a calculated one from the Alexandria database"}, "ground_state": {"method": "r²SCAN", "program": "our DFT code", "energy_above_hull_meV_per_atom": 40, "magnetic_order": "none"}, "notes_on_the_results": {"notes": ["Within 1.5 eV of the Fermi level the density of states, per eV and atom and averaged over about 0.1 eV, is highest (0.87) at +0.95 eV. Within 1.5 eV of the Fermi level it is lowest (0.20) at −0.55 eV."]}, "run_times": {"this_property": ["Our DFT code, r²SCAN single point with density of states (10 atoms, 8×8×8 k-mesh, 15×15×15 k-mesh for the density of states): 64 s on 16 vCPUs (AMD EPYC)."]}}